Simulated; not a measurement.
{"formula": "NaGe3P3", "space_group": "Pmc2_1", "property": "elastic stiffness", "method": {"name": "r²SCAN, from the stresses under strains of about 1% with the atoms relaxed, at 0 K", "program": "dft", "known_error": "In our tests of r²SCAN on semiconductors and insulators without moments, the bulk modulus was typically 6% from the measured one (167 crystals), and the shear modulus 4%, mostly too high (57)."}, "notes": ["The constants are the independent ones, in Voigt's notation, with x along a and y in the plane of a and b.", "The first three moduli are a polycrystal's, as Hill's means of Reuss's and Voigt's bounds, and they give the sound speeds and the Debye temperature. The hydrostatic bulk modulus is a single crystal's, in the limit of zero pressure. The minimum conductivity is Cahill's estimate of what vibrations alone would carry in the same solid fully disordered, at high temperature, and isn't the crystal's.", "An elastically stable crystal can still have unstable vibrations.", "The remaining notes are on the crystal's structure and ground state.", "The gap in r²SCAN is typically 20 to 30% too narrow, by our tests."], "caution": "Some of these results are doubtful; see the notes after them.", "values": {"bulk_modulus_GPa": 32.9, "shear_modulus_GPa": 20.2, "young_modulus_GPa": 50.4, "poisson_ratio": 0.24, "elastically_stable": true, "elastic_constants_GPa": {"C11": 133, "C12": 9.2, "C13": 18.2, "C22": 44.0, "C23": 18.8, "C33": 51.0, "C44": 11.1, "C55": 32.6, "C66": 13.0}, "density_g_per_cm3": 3.48, "hydrostatic_bulk_modulus_GPa": 30.1, "bulk_modulus_bounds_GPa": [30.1, 35.6], "shear_modulus_bounds_GPa": [17.0, 23.5], "universal_anisotropy_index": 2.1, "bulk_over_shear_modulus": 1.62, "young_moduli_along_x_y_z_GPa": [127, 37.0, 41.4], "linear_compressibilities_along_x_y_z_per_TPa": [4.74, 16.7, 11.8], "longitudinal_sound_speed_km_per_s": 4.15, "transverse_sound_speed_km_per_s": 2.41, "mean_sound_speed_km_per_s": 2.68, "debye_temperature_K": 281, "minimum_lattice_thermal_conductivity_W_per_m_K": 0.62}, "structure": {"cell": {"a": 3.63, "b": 8.412, "c": 10.444}, "sites": [["Na", "2a", 0, 0.1345, 0], ["Ge", "2a", 0, 0.2053, 0.2854], ["Ge", "2a", 0, 0.502, 0.8508], ["Ge", "2b", 0.5, 0.317, 0.5853], ["P", "2a", 0, 0.2725, 0.7209], ["P", "2b", 0.5, 0.129, 0.4226], ["P", "2b", 0.5, 0.434, 0.9875]], "relaxed_in": "r²SCAN", "starting_structure": "a measured one from the Crystallography Open Database"}, "ground_state": {"method": "r²SCAN", "program": "dft", "energy_above_hull_meV_per_atom": 0, "magnetic_order": "none"}, "notes_on_the_results": {"notes": ["The crystal is so anisotropic that its polycrystal's shear modulus, and what follows from that, is only a rough guide."]}, "run_times": {"this_property": ["r²SCAN relaxation in a fixed cell for the elastic constants, 5 runs (14 atoms, 72 k-points): from 17 s to 33 s (both of those: 7 steps) on 16 vCPUs, summing to 1.8 min.", "r²SCAN relaxation in a fixed cell for the elastic constants, 2 runs (14 atoms, 72 k-points): 27 s (4 steps) and 64 s (8 steps) on 4 vCPUs (AMD EPYC 9R45).", "Together these used 35 vCPU-minutes."]}}